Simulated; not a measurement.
{"formula": "La2MgCrO6", "space_group": "C2/m", "property": "lattice thermal conductivity", "of": {"temperature_K": 300}, "method": {"name": "harmonic phonons by finite displacements in r²SCAN+U", "program": "Our DFT code for the forces and phonopy 4.13 for the interpolation, with our own scripts for the force constants and sums", "known_error": "In our tests of r²SCAN, 11 of 136 crystals with a measured structure had an imaginary mode, and in 7 crystals whose lowest mode was at 20i to 73i cm⁻¹, VASP's lay within 9 cm⁻¹ of it."}, "notes": ["Wavevectors q are in the reciprocal axes of the conventional cell.", "The remaining notes are on the crystal's structure and ground state.", "r²SCAN+U can choose the wrong magnetic order, or give one to a crystal that really has none."], "caution": "Some of these results are doubtful; see the notes after them.", "structure": {"cell": {"a": 9.568, "b": 5.434, "c": 5.515, "beta": 124.71}, "sites": [["La", "4i", 0.2502, 0, 0.7461], ["Mg", "2a", 0, 0, 0], ["Cr", "2d", 0, 0.5, 0.5], ["O", "4i", 0.2559, 0, 0.1812], ["O", "8j", 0.0397, 0.2575, 0.301]], "relaxed_in": "r²SCAN+U (U = 1 eV on Cr)", "starting_structure": "a calculated one from the Alexandria database"}, "values": {"conductivity_W_per_m_K": null}, "ground_state": {"method": "r²SCAN+U", "program": "our DFT code", "energy_above_hull_meV_per_atom": 0, "magnetic_order": "antiferromagnetic"}, "notes_on_the_results": {"notes": ["No conductivity was calculated, since the Boltzmann equation needs every phonon to be real.", "There are imaginary modes at 1 of the 6 wavevectors that were calculated. The lowest calculated mode is 57i cm⁻¹ at the zone-boundary point q = (1, 0, 0). It has 51% of its kinetic energy on La and 49% on O. O moves furthest. So the crystal would distort at 0 K, unless zero-point motion prevents it. Heat can make such a structure stable, which harmonic phonons can't show.", "The remaining notes are on the crystal's structure and ground state.", "In our tests on oxides of tetravalent or pentavalent Cr, so narrow a gap in r²SCAN with a U was typically a quarter of HSE06's. So it may be several times too narrow, though the only one that we could set against measurement was too wide."]}, "run_times": {"this_property": ["Our DFT code, r²SCAN+U single point, 85 runs (spin-polarised): from 49 s (20 atoms, 256 k-points) to 4.7 min (40 atoms, 128 k-points) on 16 vCPUs (AMD EPYC), summing to 3.9 h.", "Our DFT code, PBEsol+U single point, 4 runs (20 atoms, spin-polarised): from 10 s (24 k-points, light settings) to 25 s (36 k-points) on 4 vCPUs (AMD EPYC), summing to 60 s.", "Our DFT code, PBEsol+U single point, 2 runs (20 atoms, spin-polarised): 15 s (192 k-points) and 15 s (180 k-points) on 16 vCPUs (AMD EPYC).", "Our DFT code, PBEsol+U search for the lowest filling of the orbitals, 2 runs (20 atoms, 12 k-points, spin-polarised, light settings): 7 to 61 s each on 4 vCPUs (AMD EPYC).", "Our DFT code, PBEsol+U relaxation (20 atoms, 90 k-points, spin-polarised, 7 steps): 23 s on 16 vCPUs (AMD EPYC).", "Our DFT code, PBEsol+U single point with band energies, 3 runs (20 atoms, 180 k-points, spin-polarised): from 9 s (bands at 21 k-points) to 26 s (bands at 181 k-points) on 16 vCPUs (AMD EPYC), summing to 51 s.", "Our DFT code, PBEsol+U DFPT permittivity and Born charges with their ground state (20 atoms, 180 k-points, further k-points of its own for the field's response, spin-polarised): 2.9 min on 16 vCPUs (AMD EPYC).", "phonopy, phonon spectrum and thermal properties from given force constants (10 atoms): 5 s on 4 vCPUs (AMD EPYC).", "phonopy, phonon density of states from given force constants (10 atoms): 3 s on 4 vCPUs (AMD EPYC).", "Together these used 64 vCPU-hours."]}}